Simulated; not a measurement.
{"formula": "La2MnAl3", "space_group": "R-3m", "property": "magnetic ground state among collinear orders", "method": {"name": "r²SCAN", "program": "dft", "known_error": "On metals of V to Ni other than oxides and halides in our tests, it told rightly whether a magnet has a net moment or is an antiferromagnet in 82 of 96, made strong magnets' net moments 14% too large on average, and gave moments to 13 of 22 that have no magnetic order. Its competing phases and elements may have used any of our builds. Put on one zero, their energies agreed within 0.13 meV per atom in nine of ten, but about one magnetic run in fifty ended in another state."}, "notes": ["The moments are spins alone, and a site's is that within a sphere whose radius is about 0.4 of its atom's shortest bond.", "The polarisation is averaged over about 0.1 eV.", "Moments that are too large can reverse the polarisation's sign, as they do in iron.", "In our tests r²SCAN made most magnetic metals' net moments too large, a few by over half. A weak moment can be several times too large, and even a large one may not be real."], "caution": "Some of these results are doubtful; see the notes after them.", "values": {"magnetic_order": "ferromagnetic", "kind_of_order_is_decided_in_this_method": true, "net_moment_μB_per_formula_unit": 3.83, "magnetisation_T": 0.33, "site_moments_μB": {"Mn": 3.98, "Al": -0.05}, "spin_polarisation_at_fermi_level_percent": 13, "list_of_orders": [{"order": "parallel spins", "energy_meV_per_magnetic_atom": 0}, {"order": "spins opposed in 1/6 of the Mn–Mn pairs at 5.68 Å", "energy_meV_per_magnetic_atom": 16.4}, {"order": "spins opposed in 1/3 of the Mn–Mn pairs at 5.68 Å", "energy_meV_per_magnetic_atom": 33}, {"order": "spins opposed in 2/3 of the Mn–Mn pairs at 5.68 Å", "energy_meV_per_magnetic_atom": 65}, {"order": "spins opposed in all of the Mn–Mn pairs at 5.68 Å", "energy_meV_per_magnetic_atom": 149}]}, "structure": {"cell": {"a": 5.817, "c": 13.727}, "sites": [["La", "6c", 0, 0, 0.3782], ["Mn", "3a", 0, 0, 0], ["Al", "9d", 0.5, 0, 0.5]], "relaxed_in": "r²SCAN", "starting_structure": "a calculated one from the Alexandria database"}, "ground_state": {"method": "r²SCAN", "program": "dft", "energy_above_hull_meV_per_atom": 0}, "notes_on_the_results": {"notes": ["By their coarse meshes of k-points, the list's energies can be several meV off.", "This is the lowest state found from five collinear starts. The list's distances and energies, per Mn, are from rougher runs with fewer k-points, on the structure relaxed from parallel spins. With the two compared states relaxed and with the full k-points, the best other state of short period (spins opposed in 1/3 of the pairs at 5.68 Å) lies 31 meV per Mn higher. An order that turns over less often, as with two layers up and two down, or unevenly, as with one spin in four, lies closer to parallel spins, at +19.4 meV per Mn with the full k-points, but isn't counted as the best other state."]}}